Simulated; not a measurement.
{"formula": "LuOCl", "space_group": "R-3m", "property": "spin–orbit splittings at the band edges", "method": {"name": "r²SCAN with spin–orbit coupling", "program": "dft", "known_error": "In our tests on 11 semiconductors with no atom heavier than tellurium, r²SCAN's split-off energies were typically 5% under the measured ones (in Carrier and Wei, arXiv:cond-mat/0403409), while its gaps are usually too narrow, and its spin splittings have had only one test against measurement (Sakano et al., arXiv:1205.3005)."}, "notes": ["The bands, and so the gap, were made self-consistent with spin–orbit coupling, with no atom moved.", "The crystal has an inversion, which with time reversal keeps every level twofold, so no band's spins are split.", "r²SCAN puts lutetium's filled 4f level too high, so it may form the valence top here or mix into it, where a real crystal's doesn't.", "Coordinates of k are in the reciprocal axes of the conventional cell.", "The remaining notes are on the crystal's structure and ground state.", "The gap in r²SCAN+rVV10 is typically 20 to 30% too narrow, by our tests."], "caution": "The crystal's structure or ground state is in some doubt; see the notes after the results.", "structure": {"cell": {"a": 3.685, "c": 27.727}, "sites": [["Lu", "6c", 0, 0, 0.2172], ["O", "6c", 0, 0, 0.1366], ["Cl", "6c", 0, 0, 0.3877]], "relaxed_in": "r²SCAN+rVV10", "starting_structure": "a calculated one from the Alexandria database"}, "values": {"r²SCAN_gap_without_the_coupling_eV": 4.97, "r²SCAN_gap_with_the_coupling_eV": 4.92, "valence_top_at": "Γ", "conduction_bottom_at": "near k = (0.33, 0.33, 0)", "valence_spin_splitting_meV": 0, "valence_spin_splitting_coefficient_α_eV_Å": 0, "conduction_spin_splitting_meV": 0, "conduction_spin_splitting_coefficient_α_eV_Å": 0}, "ground_state": {"method": "r²SCAN+rVV10", "program": "dft", "energy_above_hull_meV_per_atom": 0, "magnetic_order": "none"}, "notes_on_the_results": {"notes": ["Without the coupling, neither edge is a threefold level that lies clear of the other bands, so no split-off energy is given.", "The remaining notes are on the crystal's structure and ground state.", "Learned potentials relaxed some other structures of this formula and put them higher, and DFT didn't calculate them, so one may still be lower."]}, "run_times": {"this_property": ["r²SCAN single point, 2 runs (6 atoms): 5 s (100 k-points) and 7 s (432 k-points) on 4 vCPUs (AMD EPYC).", "r²SCAN single point with band energies, 2 runs (6 atoms, 100 k-points): 6 s (bands at 32 k-points) and 7 s (bands at 81 k-points) on 4 vCPUs (AMD EPYC).", "r²SCAN+SOC single point with band energies (6 atoms, 100 k-points, with a search for the band edges over many further k-points): 7 s on 16 vCPUs (AMD EPYC).", "Together these used 3.5 vCPU-minutes."]}}